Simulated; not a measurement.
{"formula": "La4Ni3FeO12", "space_group": "P-1", "property": "electric field gradients and quadrupole couplings", "method": {"name": "r²SCAN+U (U = 2.4 eV on Ni and 2.5 eV on Fe)", "program": "our DFT code", "known_error": "In our tests on 74 crystals, none a known magnet or with a U, 83 quadrupole couplings lay typically 10% from the measured ones, but small ones can be far off, and in four salts with nearly degenerate d orbitals Fe's Mössbauer splittings were mostly 1.6 to 3 times too large."}, "notes": ["The gradients are for atoms at rest. Vzz is the tensor's principal value of largest size. A coupling is the size of eQVzz/h, for the isotope's tabulated quadrupole moment Q (Stone, IAEA, INDC(NDS)-0833, 2021). A site's number counts its element's sites in the structure's order.", "The gradients are those of the magnetic state, whose order, uneven filling of the orbitals or slight distortion can give a site a gradient or an asymmetry that the structure's symmetry forbids. Where it makes a site's atoms differ, the largest is given. An NQR line leaves out the hyperfine field of that order, which would split it.", "The remaining notes are on the crystal's structure and ground state.", "r²SCAN+U can choose the wrong magnetic order, or give one to a crystal that really has none."], "caution": "Some of these results are doubtful; see the notes after them.", "structure": {"cell": {"a": 5.428, "b": 5.506, "c": 7.743, "alpha": 90, "beta": 88.83, "gamma": 90}, "sites": [["La", "2i", 0.002, 0.4994, 0.2453], ["La", "2i", 0.4982, 1, 0.7546], ["Ni", "1a", 0, 0, 0], ["Ni", "1b", 0, 0, 0.5], ["Ni", "1e", 0.5, 0.5, 0], ["Fe", "1h", 0.5, 0.5, 0.5], ["O", "2i", 0.0005, 0.9423, 0.7527], ["O", "2i", 0.2223, 0.717, 0.4733], ["O", "2i", 0.2211, 0.2767, 0.9717], ["O", "2i", 0.2776, 0.7795, 0.0277], ["O", "2i", 0.282, 0.223, 0.5278], ["O", "2i", 0.4988, 0.554, 0.7493]], "relaxed_in": "r²SCAN+U (U = 2.4 eV on Ni and 2.5 eV on Fe)", "starting_structure": "a calculated one from the Materials Project"}, "values": {"sites": {"La1": {"Vzz_1e21_V_per_m2": 6.89, "asymmetry": 0.29, "Vzz_axis": "at 86° to its shortest bond (to O)", "isotope": "139La", "quadrupole_coupling_size_MHz": 34.3, "highest_NQR_line_MHz": 7.29}, "La2": {"Vzz_1e21_V_per_m2": 5.87, "asymmetry": 0.41, "Vzz_axis": "at 90° to its shortest bond (to O)", "isotope": "139La", "quadrupole_coupling_size_MHz": 29.2, "highest_NQR_line_MHz": 6.16}, "Ni1": {"Vzz_1e21_V_per_m2": -0.34, "asymmetry": 0.51, "isotope": "61Ni", "quadrupole_coupling_size_MHz": 1.33, "highest_NQR_line_MHz": 0.693}, "Ni2": {"Vzz_1e21_V_per_m2": null}, "Ni3": {"Vzz_1e21_V_per_m2": 0.29, "asymmetry": 0.65, "isotope": "61Ni", "quadrupole_coupling_size_MHz": 1.13, "highest_NQR_line_MHz": 0.603}, "Fe": {"Vzz_1e21_V_per_m2": 0.74, "asymmetry": 0.55}, "O1": {"Vzz_1e21_V_per_m2": 10.6, "asymmetry": 0.06, "isotope": "17O", "quadrupole_coupling_size_MHz": 6.55, "highest_NQR_line_MHz": 1.96}, "O2": {"Vzz_1e21_V_per_m2": 8.44, "asymmetry": 0.11, "isotope": "17O", "quadrupole_coupling_size_MHz": 5.22, "highest_NQR_line_MHz": 1.56}, "O3": {"Vzz_1e21_V_per_m2": 10.5, "asymmetry": 0.06, "isotope": "17O", "quadrupole_coupling_size_MHz": 6.49, "highest_NQR_line_MHz": 1.95}, "O4": {"Vzz_1e21_V_per_m2": 10.5, "asymmetry": 0.06, "isotope": "17O", "quadrupole_coupling_size_MHz": 6.48, "highest_NQR_line_MHz": 1.94}, "O5": {"Vzz_1e21_V_per_m2": 8.43, "asymmetry": 0.11, "isotope": "17O", "quadrupole_coupling_size_MHz": 5.22, "highest_NQR_line_MHz": 1.56}, "O6": {"Vzz_1e21_V_per_m2": 8.38, "asymmetry": 0.1, "isotope": "17O", "quadrupole_coupling_size_MHz": 5.19, "highest_NQR_line_MHz": 1.55}}}, "ground_state": {"method": "r²SCAN+U", "program": "our DFT code", "energy_above_hull_meV_per_atom": 2, "magnetic_order": "ferromagnetic"}, "notes_on_the_results": {"notes": ["In 10²¹ V/m², Vzz comes out as −0.31 (asymmetry 0.80) at Ni2. That isn't given as a value, since it changes much with the k-points.", "The gradient at Ni1 and Ni3 is less sure than the known error says. In our repeats of gradients over 0.3 × 10²¹ V/m² that passed our other checks, our DFT code's and VASP's sizes differed by over a quarter at 17 of 48 sites of Ni and 12 of 44 of Ir, against 4% of all others.", "At Ni1, Ni3, Fe, O1, O2, O3, O4, O5 and O6, a coarser mesh of k-points may change the gradient by up to a quarter, or by 0.04 × 10²¹ V/m² where it is small.", "Where the asymmetry is near 1, Vzz's sign and axis say little.", "The remaining notes are on the crystal's structure and ground state.", "The electrons with a U may settle in several states, and this is the lowest that a search found in this cell.", "The crystal comes out as a metal with its U, which suits insulators: a U favours moments, and an order of charges or orbitals that would open a gap can be missed."]}, "run_times": {"this_property": ["Our DFT code, r²SCAN+U single point with electric field gradients, 2 runs (20 atoms, spin-polarised): 2.0 min (378 k-points) and 4.4 min (840 k-points) on 16 vCPUs (AMD EPYC)."]}}